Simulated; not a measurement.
{"formula": "Be2C", "space_group": "Fm-3m", "property": "the elastic constants, and the bulk, shear and Young's moduli", "method": {"name": "small strains, starting from the crystal as relaxed in revPBE", "program": "our DFT code", "run_in": "revPBE", "as_run": ["Our DFT code strained the relaxed crystal, in revPBE."], "in_general": "The cell is strained slightly along each independent direction, its atoms are relaxed, and the elastic constants are read from the stresses, in the ground state's own method and magnetic order. The moduli are Hill's means for a dense polycrystal at 0 K. They say how a perfect crystal gives at first, and nothing of when it yields or breaks. Our DFT code, VASP or ABINIT gives the forces and stresses, and our own scripts fit the constants to them. Outside our DFT code they also relax the atoms, and they correct VASP's stress for its cutoff."}, "notes": ["Our DFT code strained the relaxed crystal, in revPBE."], "structure": {"cell": {"a": 4.353}, "sites": [["Be", "8c", 0.25, 0.25, 0.25], ["C", "4a", 0, 0, 0]], "relaxed_in": "revPBE", "starting_structure": "a measured one from the Crystallography Open Database"}, "values": {"bulk_modulus_in_GPa": 195, "shear_modulus_in_GPa": 223, "Young's_modulus_in_GPa": 484}, "notes_on_the_results": {"notes": ["Elastic constants in GPa (atoms relaxed under strains of about 1%): C₁₁ = 558, C₁₂ = 14.2, C₄₄ = 195.", "A polycrystal, by Hill's mean: bulk modulus 195 GPa, shear modulus 223 GPa, Young's modulus 484 GPa, Poisson's ratio 0.09."]}, "run_times": {"this_calculation": ["Our DFT code, revPBE relaxation in a fixed cell for the elastic constants, 2 runs (3 atoms, 10×10×10 k-mesh, 3 steps): 1 s each on 4 vCPUs (AMD EPYC)."]}}